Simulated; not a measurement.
{"material": "amorphous SiO₂/largely crystalline HfO₂ with an oxide layer of 75% Ta and 25% Cs", "family": "dipole layers between amorphous silica and largely crystalline hafnia", "design": {"dopant": "Ta", "codopant": "Cs", "share": 25}, "added_cations_1e14_per_cm2": {"Cs": 1.81, "Ta": 5.44}, "method": "Learned potentials made this structure. NEP89 quenched the two films, and PET-MAD relaxed them, and then, with every mass set to 25 u, melted the middle of the stack at 5000 K, held it at 3200 K for 4.5 ps, cooled it to 1400 K in 9 ps and then to 100 K, and relaxed it. r²SCAN at 500 eV (PAW, Γ point, dipole correction) then relaxed it for up to 12 steps, towards 0.12 eV/Å. Atoms tagged 0 stayed where the potentials put them, and those tagged 2 moved as one body. The undoped stacks' and crystalline oxides' values were calculated beforehand in the DFT code, with the same PAW files. A threshold shift is the vacuum step of a blank, which is the same stack with a layer of HfO₂, less this stack's.", "check_against_measurements": "This method missed its check: for six elements, differences between mean shifts were 0.32 V off, where 0.25 was allowed and predicting no change gives 0.44. That supports a large change's direction, and not its size. The other quantities are unchecked. No measured shift was compared for Cs.", "limits": "There is no silicon channel, gate metal or fixed charge, and the layer was put at the interface by hand. The potentials have no explicit long-range electrostatics. PET-MAD's energies favour large dipoles more than r²SCAN's do, so it probably exaggerates differences between layers. The slab's free faces can set its gap. The melt's height is fixed by an assumed volume for each oxide, which the added thickness mostly repeats.", "note": "This is one small glass. Its step scatters from glass to glass by 0.6 to 1.2 V, depending on the layer, so only the mean of many is a prediction. A state's shares are as the DFT code divides it among the atoms, and another division would give other shares.", "zero_of_the_shifts": "The blank only adds HfO₂ to HfO₂, which should shift nothing, yet its vacuum step lies 0.26 ± 0.05 V from that of the stack with no layer, for an unknown cause. So the zero of these shifts is unsure by about that much, and those from the blank were mostly more negative than the measured ones.", "threshold_shift_of_all_cells_V": {"mean": -0.837, "standard_error": 0.093, "cells": 128, "mean_from_the_stack_with_no_layer": -0.572}, "r2SCAN": {"vacuum_step_hafnia_less_silica_eV": -0.766, "slab_gap_eV": 3.593, "highest_filled_state_shares": {"O": 0.95, "Si": 0.0, "Hf": 0.02, "Ta": 0.02, "Cs": 0.01}, "lowest_empty_state_shares": {"O": 0.33, "Si": 0.02, "Hf": 0.01, "Ta": 0.64, "Cs": 0.0}, "threshold_shift_V": -1.092, "largest_force_left_eV_per_angstrom": 0.087, "dopants": {"Cs": {"effective_coordination_number": 6.46, "oxygen_bond_angstrom": 3.13, "share_of_its_oxygens_on_Si": 0.5, "share_of_its_oxygens_on_Hf": 0.36}, "Ta": {"effective_coordination_number": 4.67, "oxygen_bond_angstrom": 1.921, "share_of_its_oxygens_on_Si": 0.29, "share_of_its_oxygens_on_Hf": 0.42}}, "Si_O_Si_bridges": 44, "oxygens_on_one_Si": 8, "O_O_bonds": 0}, "structure_from_the_learned_potentials": {"cell_angstrom": [10.5, 10.5, 30.0], "elements": "O O Si O Si O O O O O Si Si O O O O O O O Si O O Si O O O O O Si O O O O Si O Si O Si O O Si O O O Si O O O Si O Si Si Si Si Si O O O O O O O O O Si Si Si Si O Si O Si Hf O O O Hf Hf O O O O O O Hf Hf O O O O O O O O O O O O O O O Hf Hf O O Hf Hf O O Hf Hf O O O Hf O O Hf Hf Hf O Hf O O O O O Hf O O Hf Hf O Hf O O O O Hf Hf O O Hf Hf O O O O O Ta O Cs O O Cs O Ta O O O O Ta Ta Ta O Ta O O", "tags": "000100110111100000111011001101010000010101100100101111111100111110000000112212212121222121111221222222112111122221221122112121122211211112121112111111111111111111111111", "positions_angstrom": [[3.497, 2.172, 6.28], [4.709, 10.22, 8.607], [0.591, 2.062, 8.642], [7.381, 2.576, 9.373], [2.102, 1.363, 6.29], [1.678, 7.81, 5.182], [0.879, 2.08, 10.23], [3.945, 4.3, 12.958], [9.574, 1.588, 8.298], [8.737, 0.83, 10.607], [6.769, 4.02, 9.768], [9.301, 4.906, 11.256], [5.551, 4.1, 10.871], [1.025, 2.388, 5.625], [9.637, 4.157, 6.373], [4.038, 8.484, 5.834], [7.383, 0.137, 8.249], [5.687, 0.768, 6.44], [5.052, 8.091, 10.564], [4.639, 5.144, 11.749], [10.278, 5.688, 10.168], [10.448, 8.305, 8.915], [4.608, 0.997, 9.633], [7.874, 4.868, 10.554], [1.365, 6.654, 7.563], [8.922, 6.267, 7.994], [8.514, 7.583, 10.335], [2.372, 7.877, 9.827], [2.509, 8.99, 5.94], [9.794, 8.596, 12.498], [2.26, 10.498, 5.415], [3.184, 1.027, 10.366], [4.19, 7.248, 8.211], [8.236, 1.189, 9.117], [9.948, 6.637, 5.647], [6.011, 10.142, 7.581], [7.526, 5.428, 5.953], [3.871, 7.258, 9.796], [5.747, 3.474, 6.355], [5.229, 9.42, 12.805], [4.978, 2.168, 6.894], [9.151, 6.05, 12.446], [9.573, 3.362, 11.753], [4.911, 2.234, 8.538], [9.001, 5.64, 6.502], [7.24, 8.02, 12.452], [5.216, 6.1, 6.315], [1.629, 1.094, 7.839], [1.808, 1.134, 11.189], [0.963, 3.523, 8.002], [5.654, 8.017, 12.076], [9.576, 6.94, 9.294], [8.885, 1.852, 11.888], [4.107, 3.294, 14.272], [8.692, 7.562, 11.944], [3.722, 5.833, 10.583], [5.251, 6.476, 12.545], [1.945, 1.64, 12.713], [6.573, 4.87, 8.408], [2.074, 9.091, 7.493], [7.396, 2.055, 12.469], [5.643, 0.881, 10.888], [1.011, 10.206, 11.28], [0.636, 5.481, 17.551], [0.125, 9.968, 12.621], [6.244, 4.941, 6.801], [4.938, 7.596, 6.843], [1.471, 7.997, 8.488], [6.199, 8.6, 7.115], [1.042, 6.544, 5.964], [1.518, 5.007, 5.68], [0.704, 3.779, 6.4], [10.001, 9.011, 20.73], [9.59, 2.686, 18.674], [6.362, 6.494, 23.003], [9.862, 3.971, 22.813], [6.362, 3.778, 20.592], [8.112, 5.379, 23.295], [8.108, 9.258, 24.748], [6.624, 2.345, 19.0], [6.362, 3.97, 22.811], [8.149, 7.948, 20.795], [2.862, 6.494, 23.004], [8.108, 7.879, 17.513], [4.611, 5.38, 23.295], [1.11, 0.131, 23.28], [8.115, 6.819, 24.815], [7.622, 5.282, 20.904], [9.861, 1.251, 22.995], [1.234, 2.582, 20.511], [8.259, 10.456, 21.151], [8.202, 2.629, 20.9], [6.206, 7.32, 19.22], [4.609, 9.259, 24.752], [4.612, 6.818, 24.818], [1.158, 5.082, 21.199], [6.359, 9.222, 22.799], [4.61, 4.005, 24.764], [9.862, 6.497, 22.993], [4.61, 1.563, 24.809], [9.862, 9.225, 22.797], [6.362, 7.969, 24.385], [4.458, 6.326, 19.531], [4.479, 2.556, 20.535], [2.862, 9.22, 22.798], [8.151, 6.55, 19.244], [10.021, 3.545, 20.7], [8.312, 0.344, 17.365], [9.216, 9.545, 15.561], [1.11, 5.379, 23.294], [9.862, 7.967, 24.38], [1.112, 4.005, 24.766], [1.111, 1.563, 24.811], [0.834, 8.622, 16.984], [2.862, 7.968, 24.386], [2.861, 1.246, 22.993], [2.782, 7.68, 18.875], [4.841, 1.026, 19.271], [9.862, 2.713, 24.393], [6.361, 2.712, 24.391], [2.668, 2.816, 14.86], [5.94, 3.316, 17.187], [8.11, 4.005, 24.767], [9.782, 5.192, 19.602], [2.86, 3.97, 22.81], [4.572, 10.365, 21.121], [4.464, 7.831, 20.93], [4.61, 0.13, 23.279], [1.107, 6.818, 24.815], [6.361, 1.246, 22.997], [8.242, 1.1, 19.44], [2.803, 3.717, 20.758], [8.111, 1.563, 24.813], [2.802, 9.102, 20.674], [1.154, 10.281, 21.18], [4.65, 5.108, 21.17], [9.998, 7.658, 19.038], [1.11, 9.258, 24.751], [1.097, 6.286, 19.434], [8.111, 0.133, 23.28], [6.461, 10.297, 19.278], [1.192, 7.779, 20.896], [6.304, 8.857, 20.699], [2.861, 2.712, 24.389], [9.77, 4.024, 15.691], [4.58, 1.976, 17.525], [3.261, 10.203, 18.845], [9.675, 0.822, 12.89], [2.809, 5.063, 19.25], [5.981, 0.76, 12.83], [5.577, 4.69, 18.764], [1.18, 6.134, 14.772], [10.373, 1.508, 15.361], [7.131, 0.283, 14.301], [6.342, 7.007, 15.482], [3.727, 8.198, 16.298], [9.678, 4.262, 17.436], [1.107, 9.947, 13.9], [2.416, 0.257, 16.073], [7.442, 2.364, 16.148], [5.032, 3.939, 15.425], [9.461, 9.095, 17.419], [8.488, 0.894, 15.544], [2.618, 9.17, 17.26], [9.814, 10.183, 19.066], [1.58, 1.187, 14.679], [7.969, 5.072, 17.656], [4.785, 1.888, 13.647]]}, "structure_after_r2SCAN": {"cell_angstrom": [10.5, 10.5, 30.0], "elements": "O O Si O Si O O O O O Si Si O O O O O O O Si O O Si O O O O O Si O O O O Si O Si O Si O O Si O O O Si O O O Si O Si Si Si Si Si O O O O O O O O O Si Si Si Si O Si O Si Hf O O O Hf Hf O O O O O O Hf Hf O O O O O O O O O O O O O O O Hf Hf O O Hf Hf O O Hf Hf O O O Hf O O Hf Hf Hf O Hf O O O O O Hf O O Hf Hf O Hf O O O O Hf Hf O O Hf Hf O O O O O Ta O Cs O O Cs O Ta O O O O Ta Ta Ta O Ta O O", "tags": "000100110111100000111011001101010000010101100100101111111100111110000000112212212121222121111221222222112111122221221122112121122211211112121112111111111111111111111111", "positions_angstrom": [[3.497, 2.172, 6.28], [4.709, 10.22, 8.607], [0.591, 2.062, 8.642], [7.396, 2.582, 9.35], [2.102, 1.363, 6.29], [1.678, 7.81, 5.182], [0.903, 2.147, 10.21], [3.9, 4.285, 12.845], [9.574, 1.588, 8.298], [8.744, 0.848, 10.613], [6.779, 4.015, 9.756], [9.287, 4.929, 11.262], [5.542, 4.088, 10.821], [1.025, 2.388, 5.625], [9.637, 4.157, 6.373], [4.038, 8.484, 5.834], [7.383, 0.137, 8.249], [5.687, 0.768, 6.44], [5.05, 8.084, 10.523], [4.63, 5.138, 11.679], [10.273, 5.708, 10.176], [10.448, 8.305, 8.915], [4.616, 0.995, 9.62], [7.868, 4.873, 10.55], [1.365, 6.654, 7.563], [8.922, 6.267, 7.994], [8.479, 7.589, 10.295], [2.366, 7.886, 9.828], [2.509, 8.99, 5.94], [9.782, 8.642, 12.403], [2.26, 10.498, 5.415], [3.193, 1.016, 10.343], [4.19, 7.248, 8.211], [8.236, 1.189, 9.117], [9.948, 6.637, 5.647], [6.011, 10.142, 7.581], [7.526, 5.428, 5.953], [3.86, 7.26, 9.782], [5.747, 3.474, 6.355], [5.152, 9.41, 12.746], [4.978, 2.168, 6.894], [9.113, 6.094, 12.426], [9.568, 3.381, 11.74], [4.911, 2.234, 8.538], [9.001, 5.64, 6.502], [7.211, 8.056, 12.398], [5.216, 6.1, 6.315], [1.629, 1.094, 7.839], [1.811, 1.17, 11.143], [0.963, 3.523, 8.002], [5.624, 8.019, 12.042], [9.57, 6.946, 9.292], [8.848, 1.892, 11.88], [4.145, 3.313, 14.162], [8.667, 7.6, 11.903], [3.7, 5.823, 10.53], [5.242, 6.464, 12.476], [1.98, 1.707, 12.64], [6.573, 4.87, 8.408], [2.074, 9.091, 7.493], [7.358, 2.093, 12.431], [5.694, 0.857, 10.821], [0.942, 10.287, 11.208], [0.83, 5.401, 17.07], [0.123, 10.001, 12.584], [6.244, 4.941, 6.801], [4.938, 7.596, 6.843], [1.471, 7.997, 8.488], [6.199, 8.6, 7.115], [1.042, 6.544, 5.964], [1.518, 5.007, 5.68], [0.704, 3.779, 6.4], [10.227, 8.919, 20.271], [9.774, 2.618, 18.223], [6.572, 6.404, 22.538], [10.072, 3.881, 22.348], [6.581, 3.681, 20.176], [8.322, 5.289, 22.83], [8.318, 9.168, 24.284], [6.842, 2.259, 18.593], [6.572, 3.88, 22.347], [8.372, 7.858, 20.325], [3.071, 6.403, 22.54], [8.325, 7.804, 17.085], [4.821, 5.29, 22.83], [1.32, 0.041, 22.816], [8.325, 6.729, 24.35], [7.849, 5.184, 20.448], [10.071, 1.16, 22.53], [1.436, 2.503, 20.044], [8.463, 10.355, 20.695], [8.424, 2.532, 20.479], [6.419, 7.233, 18.768], [4.819, 9.169, 24.288], [4.822, 6.728, 24.354], [1.355, 4.994, 20.726], [6.569, 9.132, 22.335], [4.82, 3.915, 24.3], [10.072, 6.406, 22.528], [4.819, 1.473, 24.345], [10.072, 9.135, 22.333], [6.572, 7.878, 23.921], [4.677, 6.237, 19.101], [4.674, 2.477, 20.063], [3.071, 9.13, 22.334], [8.373, 6.467, 18.793], [10.226, 3.469, 20.229], [8.462, 0.235, 16.962], [9.391, 9.48, 15.138], [1.32, 5.289, 22.829], [10.072, 7.877, 23.916], [1.322, 3.915, 24.301], [1.321, 1.472, 24.347], [1.048, 8.569, 16.53], [3.071, 7.878, 23.921], [3.07, 1.156, 22.529], [3.005, 7.578, 18.401], [5.054, 0.936, 18.811], [10.071, 2.622, 23.928], [6.571, 2.622, 23.927], [2.727, 2.895, 14.811], [6.186, 3.27, 16.823], [8.32, 3.915, 24.303], [9.992, 5.111, 19.116], [3.07, 3.879, 22.345], [4.794, 10.279, 20.666], [4.676, 7.741, 20.48], [4.82, 0.04, 22.815], [1.316, 6.728, 24.351], [6.571, 1.156, 22.532], [8.453, 1.017, 19.012], [3.008, 3.626, 20.299], [8.321, 1.473, 24.349], [3.022, 9.02, 20.225], [1.372, 10.188, 20.706], [4.852, 5.02, 20.724], [10.225, 7.582, 18.571], [1.32, 9.168, 24.287], [1.31, 6.181, 18.958], [8.321, 0.043, 22.815], [6.673, 10.207, 18.825], [1.418, 7.684, 20.414], [6.519, 8.771, 20.242], [3.071, 2.622, 23.925], [9.951, 4.01, 15.188], [4.835, 1.903, 17.08], [3.52, 10.08, 18.396], [9.634, 0.858, 12.923], [3.028, 4.978, 18.79], [5.96, 0.731, 12.771], [5.81, 4.617, 18.362], [1.402, 6.134, 14.32], [10.59, 1.445, 15.35], [7.172, 0.173, 14.105], [6.506, 6.861, 15.25], [3.91, 8.063, 15.799], [9.876, 4.177, 16.944], [1.199, 9.972, 13.765], [2.758, 0.195, 15.789], [7.694, 2.346, 15.764], [5.186, 3.998, 15.173], [9.674, 9.018, 16.989], [8.677, 0.837, 15.188], [2.854, 9.009, 16.838], [10.028, 10.112, 18.618], [1.758, 1.189, 14.582], [8.165, 4.982, 17.198], [4.765, 1.869, 13.583]]}, "run_times": ["melt and quench of 2 cells with the learned potential PET-MAD, 64 runs (168 atoms): 2,110 to 6,771 s each on 4 vCPUs (AMD EPYC, Intel Xeon).", "r²SCAN relaxation, 128 runs (168 atoms): 144 to 1,174 s each on 16 vCPUs (AMD EPYC, Intel Xeon).", "HSE06 single point, 4 runs (168 atoms): 467 to 1,101 s each on 16 vCPUs (AMD EPYC)."]}